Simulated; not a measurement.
{"formula": "MnFe2Sb2(PO4)6", "space_group": "R-3", "property": "lattice thermal conductivity", "of": {"temperature_K": 600}, "method": {"name": "the phonons' Boltzmann equation with three-phonon, four-phonon and isotope scattering but none by spins, and wave-like tunnelling between branches, on forces from r²SCAN+U", "program": "The DFT code, phono3py 4.13 and FourPhonon 1.3, with our own scripts for the force constants", "known_error": "In our tests near 300 K, some in PBEsol, crystals that were too anharmonic for this method or had imaginary modes came out at 0.3 to 4 times the measured value."}, "notes": ["The crystal is taken as perfectly ordered, and any mixing of its elements on one kind of site, as in a solid solution, would usually lower the conductivity, and greatly if their masses differ widely.", "The forces are those of the ferrimagnetic state that was calculated, at 0 K. Heat that the spins carry is left out, and so is their scattering of phonons. That scattering would lower the lattice's part, above all where the spins are disordered. In our test at 300 K, MnF₂, MnO and MnTe, and NiO and Fe₂O₃ with a U, came out at 0.7 to 1.4 times their measured conductivities, but Cr₂O₃ at 3.4 times.", "An element's sites are numbered in the order in which the structure lists them.", "Wavevectors q are in the reciprocal axes of the conventional cell.", "The values leave out spin–orbit coupling.", "The remaining notes are on the crystal's structure and ground state.", "In our tests on oxides, the gap in r²SCAN with a U missed measured ones by 0.5 eV on average, and was about as often too wide as too narrow.", "r²SCAN+U can choose the wrong magnetic order, or give one to a crystal that really has none."], "caution": "Some of these results are doubtful; see the notes after them.", "structure": {"cell": {"a": 8.367, "c": 21.799}, "sites": [["Mn", "3a", 0, 0, 0], ["Fe", "6c", 0, 0, 0.1461], ["Sb", "6c", 0, 0, 0.3545], ["P", "18f", 0.0067, 0.2943, 0.7492], ["O", "18f", 0.0016, 0.2002, 0.8084], ["O", "18f", 0.026, 0.191, 0.0804], ["O", "18f", 0.0744, 0.2206, 0.6953], ["O", "18f", 0.0799, 0.2194, 0.405]], "relaxed_in": "r²SCAN+U (U = 1.7 eV on Mn and 2.5 eV on Fe)", "starting_structure": "a calculated one from the Materials Project"}, "values": {"conductivity_W_per_m_K": null}, "ground_state": {"method": "r²SCAN+U", "program": "dft", "energy_above_hull_meV_per_atom": 0, "magnetic_order": "ferrimagnetic"}, "notes_on_the_results": {"notes": ["The conductivity isn't settled, since at 600 K the calculated widths of its phonons are on average 11.2% of their frequencies, and we trust this perturbation theory only up to 8%. Without four-phonon scattering, whose calculated rates are unsure once they are so high, the mean width would be 6.1%. The fitted force constants give no imaginary phonon.", "The solution itself came to 1.09 W/(m K), as a mean over directions. That and the figures below may be far off, and count as no values. In our tests, crystals that were too anharmonic mostly came out at 0.4 to 0.9 times their measured conductivities, but CuI at 4 times. The force constants were fitted to the forces in 48 randomly displaced supercells, with Born charges found by perturbation theory with PBEsol+U, on the crystal as relaxed in that, with a U of 3.5 eV on Fe and 3.9 eV on Mn.", "By direction, the solution came to 1.11 W/(m K) in the plane of a and b, and 1.04 along c.", "The heat capacity is 2.83 MJ/(m³ K). In displacements as large as classical thermal motion's, the cubic forces are 18% of the harmonic ones. The strongest bonds set that figure, which says little of a loosely held atom. Over all the modes, most of which carry little heat, the phonons' widths are on average 11.2% of their frequencies, and would be 6.1% without four-phonon scattering. Four-phonon collisions make 37% of the scattering of those that carry the heat.", "Half of the heat is carried by phonons below 100 cm⁻¹, and nine tenths below 461, in a spectrum that reaches 1279 and whose widest gap runs from 665 to 951. Half is carried by free paths of over 0.60 nm, in modes that hold 2.7% of the heat capacity. Half is carried by phonons that are faster than 1.9 km/s, and half by those that live longer than 0.38 ps. These medians follow whichever modes still carry the heat, so more scattering can raise them.", "By frequency, in steps of 200 cm⁻¹ from zero, the shares of the heat are 70, 19, 3, 1, 0 and 4%, with 2% above 1200. By branch, counted from the lowest at each wavevector, the first 6 carry 7, 19, 7, 5, 8 and 2%, and the other 99 together 52%.", "These are the 8 modes with the largest shares of the heat on this mesh of 225 wavevectors, each with its number of equivalent wavevectors, its frequency, speed and lifetime, and their joint share: branch 2 at q = (1/5, 0, 0), ×6, 36 cm⁻¹, 3.9 km/s, 2.8 ps, 8.5%; branch 2 at q = (1/5, 0, 1/3), ×6, 43 cm⁻¹, 3.7 km/s, 2.5 ps, 5.8%; branch 5 at q = (0, 1/5, 1/3), ×6, 64 cm⁻¹, 4.6 km/s, 0.89 ps, 3.1%; branch 1 at q = (1/5, 0, 0), ×6, 33 cm⁻¹, 3.3 km/s, 0.98 ps, 2.2%; branch 2 at q = (0, 1/5, 1/3), ×6, 37 cm⁻¹, 3.0 km/s, 1.3 ps, 1.9%; branch 1 at q = (0, 1/5, 1/3), ×6, 32 cm⁻¹, 2.8 km/s, 1.3 ps, 1.7%; branch 4 at q = (2/5, 0, 1/3), ×6, 78 cm⁻¹, 3.0 km/s, 1.5 ps, 1.5%; branch 5 at q = (0, 0, 2/3), ×2, 64 cm⁻¹, 5.6 km/s, 1.3 ps, 1.4%. The modes nearest Γ also stand for the longer waves that the mesh misses, so their shares, and those of the lowest frequencies, depend on the mesh. The four-phonon rates are sampled at random, so the lifetime and share of a mode that is scattered mostly that way can be far off.", "It would be 25% higher without four-phonon scattering, the same with one isotope of each element, and the same by relaxation times. Tunnelling between modes gives 77% of it, or 0.84 W/(m K), which is left out of the shares of the heat above. Our own correction for the longest sound waves, which phono3py's mesh samples poorly, gives 3% of the conductivity. In grains of 100 nm, whose walls scatter every phonon, it is 1.08 W/(m K), or 99% as much. That includes 0.84 W/(m K) of tunnelling, which was calculated again with the walls' scattering added to the modes' widths. Of the heat in those grains, tunnelling aside, half is carried below 108 cm⁻¹ and nine tenths below 472, and the lowest three branches carry 31%. With tunnelling, the conductivity within such a grain is 1.11 W/(m K) along a, 1.11 along b and 1.04 along c. Tunnelling isn't calculated again for the mean values without four-phonon scattering and with one isotope of each element, but is held at 0.84 W/(m K).", "By the fitted force constants, the lowest optical mode at Γ is 53 cm⁻¹, with 91% of its kinetic energy on O (42% on O3 and 31% on O4); and the lowest mode of the waves that double the cell, at q = (1/2, 0, 1/2), is 51 cm⁻¹, with 74% of its kinetic energy on O (27% on O3 and 22% on O1) and 11% on Sb. A mode can be low because its atoms are heavy, so these shares needn't show which atom is held most loosely.", "At 600 K its phonons are strongly damped. Heat then also shifts their frequencies, which is left out, and can change the value by a third or more.", "A separate calculation of its harmonic spectrum, by frozen waves, found no imaginary mode at its own wavevectors."]}, "run_times": {"this_property": ["Drawing of randomly displaced supercells: 4 s on 4 vCPUs (Intel Xeon).", "r²SCAN+U single point, 52 runs (spin-polarised): from 12 s (140 atoms, 1 k-point) to 75 s (175 atoms, 2 k-points) on 16 vCPUs, summing to 30 min.", "PBEsol+U single point (35 atoms, 3×3×3 k-mesh, spin-polarised): 16 s on 4 vCPUs (AMD EPYC).", "PBEsol+U single point (35 atoms, 98 k-points, spin-polarised): 14 s on 16 vCPUs (AMD EPYC).", "PBEsol+U relaxation (35 atoms, 3×3×3 k-mesh, spin-polarised, 6 steps): 18 s on 16 vCPUs (AMD EPYC).", "PBEsol+U single point with band energies, 3 runs (35 atoms, 98 k-points, spin-polarised): from 19 s (bands at 15 k-points) to 31 s (bands at 45 k-points) on 16 vCPUs, summing to 73 s.", "PBEsol+U DFPT permittivity and Born charges with their ground state (35 atoms, 50 k-points, further k-points of its own for the field's response, spin-polarised): 81 s on 16 vCPUs (AMD EPYC).", "phono3py and FourPhonon, phonon Boltzmann transport with three-phonon scattering and randomly sampled four-phonon processes, after a fit of force constants to given forces (35 atoms, 225 three-phonon q-points): 9.2 min on 16 vCPUs (AMD EPYC).", "Together these used 11 vCPU-hours."]}}